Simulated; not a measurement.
{"formula": "ZnAs2O4", "space_group": "P2_1/c", "property": "dielectric response", "method": {"name": "r²SCAN perturbation theory for the field, and r²SCAN+rVV10 finite displacements for the vibrations, at 0 K", "program": "dft", "known_error": "In our tests against measurements, in r²SCAN, electronic permittivities of main-group and closed-shell compounds were typically 4% too high (65 crystals), and static ones under 20 were 4% off (85, mostly measured at room temperature)."}, "notes": ["The indices and the reflectance, at normal incidence, hold well below the gap and above the vibrations, and the polarisability is by Clausius and Mossotti's relation. A single permittivity is a mean over directions, and the single index and the reflectance follow from the mean electronic permittivity. The principal indices are listed lowest first, and the birefringence is their spread.", "Tensors have x along a and y in the plane of a and b, and a Born tensor is that of the atom at its site's listed position, with a row for each direction of the field. An element's sites are numbered in the structure's order.", "The listed frequencies are harmonic, at Γ and transverse, with each degenerate set given once. Stability away from Γ wasn't calculated.", "The remaining notes are on the crystal's structure and ground state.", "The gap in r²SCAN+rVV10 is typically 20 to 30% too narrow, by our tests."], "structure": {"cell": {"a": 4.531, "b": 4.989, "c": 17.469, "beta": 91.07}, "sites": [["Zn", "4e", 0.2452, 0.0122, 0.2487], ["As", "4e", 0.0094, 0.7267, 0.0906], ["As", "4e", 0.4926, 0.7175, 0.9068], ["O", "4e", 0.0093, 0.2346, 0.8091], ["O", "4e", 0.1097, 0.6204, 0.9117], ["O", "4e", 0.3915, 0.6295, 0.0836], ["O", "4e", 0.496, 0.2372, 0.6936]], "relaxed_in": "r²SCAN+rVV10", "starting_structure": "a measured one from the Crystallography Open Database"}, "values": {"static_permittivity": 7.88, "electronic_permittivity": 3.83, "ionic_permittivity": 4.06, "refractive_index": 1.96, "principal_refractive_indices": [1.908, 1.935, 2.023], "birefringence": 0.115, "reflectance_below_the_gap": 0.105, "electronic_polarisability_Å3_per_formula_unit": 11.4, "static_permittivity_tensor": [[9.83, 0, -0.14], [0, 6.74, 0], [-0.14, 0, 7.08]], "electronic_permittivity_tensor": [[4.08, 0, -0.07], [0, 3.74, 0], [-0.07, 0, 3.65]], "born_charges_e": [{"site": "Zn", "mean": 2.14, "tensor": [[2.07, 0, -0.03], [0.26, 2.18, 0.02], [0, 0, 2.16]]}, {"site": "As1", "mean": 2.8, "tensor": [[3.23, 0.44, -0.26], [-0.4, 2.52, 0.38], [-0.27, 0.3, 2.66]]}, {"site": "As2", "mean": 2.79, "tensor": [[3.19, -0.5, -0.11], [0.29, 2.49, -0.41], [-0.16, -0.29, 2.71]]}, {"site": "O1", "mean": -1.79, "tensor": [[-1.26, -0.39, 0.18], [-0.27, -1.34, -0.62], [0, 0, -2.76]]}, {"site": "O2", "mean": -2.09, "tensor": [[-2.98, -1.49, 0.07], [-0.74, -2.27, 0.05], [0.24, -0.2, -1.03]]}, {"site": "O3", "mean": -2.09, "tensor": [[-2.97, 1.48, 0.01], [0.76, -2.27, 0.02], [0.22, 0.27, -1.02]]}, {"site": "O4", "mean": -1.77, "tensor": [[-1.27, 0.35, 0.14], [0.43, -1.32, -0.59], [-0.03, 0.09, -2.72]]}], "infrared_active_frequencies_cm-1": [44, 51, 84, 95, 115, 121, 133, 149, 166, 175, 194, 204, 214, 214, 248, 249, 260, 267, 272, 293, 306, 364, 368, 456, 466, 492, 504, 538, 552, 553, 571, 592, 592, 634, 644, 693, 757, 762, 803], "permittivity_that_each_adds": [0.22, 0.13, 0.0, 0.28, 0.05, 0.0, 0.15, 0.07, 0.06, 0.27, 0.08, 0.01, 0.26, 0.05, 0.0, 0.14, 0.09, 0.04, 0.01, 0.01, 0.01, 0.0, 0.09, 0.29, 0.0, 0.21, 0.06, 0.04, 0.01, 0.32, 0.05, 0.57, 0.0, 0.1, 0.01, 0.33, 0.05, 0.0, 0.0], "other_optical_frequencies_cm-1": [24, 28, 51, 55, 61, 84, 97, 119, 122, 136, 150, 165, 177, 198, 203, 217, 220, 243, 255, 261, 266, 272, 289, 303, 362, 374, 462, 462, 493, 505, 539, 547, 548, 576, 594, 595, 632, 644, 756, 760, 794, 802], "highest_polar_longitudinal_frequency_cm-1": 803}, "measured": ["Measured: highest zone-centre phonon 807 cm⁻¹ (monoclinic leiteite, single crystal, polarised Raman microscopy).", "Measured: refractive index 1.88 (leiteite, single crystal, at 589 nm, middle principal value)."], "ground_state": {"method": "r²SCAN+rVV10", "program": "dft", "energy_above_hull_meV_per_atom": 0, "magnetic_order": "none"}, "notes_on_the_results": {"notes": ["Light that passes straight through the layers has indices of 1.935 and 2.020, which differ by 0.085.", "For a field straight across the layers the static permittivity is 7.08. Of the 4.06 that the ions add to the mean permittivity, 0.57 comes from the vibration at 592 cm⁻¹ (kinetic energy 93% O) and 0.33 from that at 693 cm⁻¹ (89% O and 10% As). The lowest vibration that adds 0.1 or more is at 44 cm⁻¹ (69% As, 19% O and 12% Zn), and adds 0.22. The polar vibrations' mean frequency, weighted by what each adds and taken over inverse squares, is 129 cm⁻¹.", "The lowest optical vibration's kinetic energy is 44% As, 33% Zn and 24% O, and the highest one's 87% O and 13% As.", "The structure's symmetry forbids piezoelectricity.", "The remaining notes are on the crystal's structure and ground state.", "An estimate puts this formula's other structure higher. It rests on a stored DFT result in the DFT code's r²SCAN+D4, shifted by a fit to the scale of the DFT code's r²SCAN+rVV10. Only the shift depends on a structure that a learned potential relaxed."]}, "run_times": {"this_property": ["r²SCAN+rVV10 finite-difference Γ-point phonons with their ground state (28 atoms, 24 k-points): 4.0 min on 16 vCPUs (AMD EPYC).", "r²SCAN DFPT permittivity and Born charges with their ground state (28 atoms, 24 k-points, further k-points of its own for the field's response): 60 s on 4 vCPUs (AMD EPYC).", "Together these used 68 vCPU-minutes."]}}